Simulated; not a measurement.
{"formula": "Y3SeO7", "space_group": "C222_1", "property": "electric field gradients and quadrupole couplings", "method": {"name": "r²SCAN", "program": "dft", "known_error": "In our tests on 74 crystals, 83 quadrupole couplings of various elements lay typically 10% from the measured ones, and within 25% four times in five, though small ones can be far off."}, "notes": ["The gradients are for atoms at rest. Vzz is the tensor's principal value of largest size. A coupling is the size of eQVzz/h, for the isotope's tabulated quadrupole moment Q (Stone, IAEA, INDC(NDS)-0833, 2021). A site's number counts its element's sites in the structure's order."], "caution": "Some of these results are doubtful; see the notes after them.", "values": {"sites": {"Y1": {"Vzz_1e21_V_per_m2": 10.1, "asymmetry": 0.79}, "Y2": {"Vzz_1e21_V_per_m2": 9.42, "asymmetry": 0.99}, "Se": {"Vzz_1e21_V_per_m2": 10.3, "asymmetry": 0.32}, "O1": {"Vzz_1e21_V_per_m2": 1.14, "asymmetry": 0.35, "Vzz_axis": "at 77° to its shortest bond (to Y)", "isotope": "17O", "quadrupole_coupling_size_MHz": 0.703, "highest_NQR_line_MHz": 0.206}, "O2": {"Vzz_1e21_V_per_m2": 17.0, "asymmetry": 0.4, "Vzz_axis": "along c", "isotope": "17O", "quadrupole_coupling_size_MHz": 10.5, "highest_NQR_line_MHz": 3.06}, "O3": {"Vzz_1e21_V_per_m2": 2.63, "asymmetry": 0.99, "isotope": "17O", "quadrupole_coupling_size_MHz": 1.63, "highest_NQR_line_MHz": 0.432}, "O4": {"Vzz_1e21_V_per_m2": 13.2, "asymmetry": 0.12, "Vzz_axis": "towards a neighbouring Se", "isotope": "17O", "quadrupole_coupling_size_MHz": 8.18, "highest_NQR_line_MHz": 2.45}, "O5": {"Vzz_1e21_V_per_m2": 8.83, "asymmetry": 0.14, "Vzz_axis": "towards a neighbouring Se", "isotope": "17O", "quadrupole_coupling_size_MHz": 5.47, "highest_NQR_line_MHz": 1.63}}}, "structure": {"cell": {"a": 7.458, "b": 10.37, "c": 7.379}, "sites": [["Y", "4a", 0.0365, 0, 0], ["Y", "8c", 0.235, 0.2668, 0.7547], ["Se", "4a", 0.5087, 0, 0], ["O", "4b", 0, 0.1301, 0.25], ["O", "4b", 0, 0.5545, 0.25], ["O", "4b", 0, 0.8608, 0.25], ["O", "8c", 0.1772, 0.3777, 0.0316], ["O", "8c", 0.2027, 0.3735, 0.4788]], "relaxed_in": "r²SCAN", "starting_structure": "a calculated one from the Alexandria database"}, "ground_state": {"method": "r²SCAN", "program": "dft", "energy_above_hull_meV_per_atom": 118, "magnetic_order": "none"}, "notes_on_the_results": {"notes": ["By Löwdin's projections, O2's p orbital along the axis of Vzz holds 1.35 electrons, and the two across it 1.79 each on average; O4's p orbital along the axis of Vzz holds 1.42 electrons, and the two across it 1.78 each on average; O5's p orbital along the axis of Vzz holds 1.50 electrons, and the two across it 1.74 each on average. These counts move charge from anions to cations, so they compare only between sites with like neighbours, and to about 0.03 electron. In our tests such counts followed large changes of a gradient, but not always those of about 10%.", "At Y1, Y2 and Se, a coarser mesh of k-points may change the gradient by up to a quarter, or by 0.04 × 10²¹ V/m² where it is small.", "Where the asymmetry is near 1, Vzz's sign and axis say little.", "The remaining notes are on the crystal's structure and ground state.", "The ground state's Fermi level lies about 0.7 eV above a gap of about 0.9 eV, with 2 electrons between them for every 22 atoms, and about 1.1 eV below a gap of about 1.9 eV, with 2 holes between them for every 22 atoms."]}, "run_times": {"this_property": ["r²SCAN single point with electric field gradients, 2 runs (22 atoms): 18 s (300 k-points) and 36 s (700 k-points) on 16 vCPUs (AMD EPYC).", "r²SCAN single point (22 atoms, 300 k-points): 27 s on 16 vCPUs (AMD EPYC).", "Together these used 22 vCPU-minutes."]}}